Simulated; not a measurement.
{"series": "β-Hydride elimination from NiPr2 in Zn(NiPr2)Z, in the gas", "what_changes": "the ligand Z, which stays", "about": "These values are gathered from the members' own records, and the series may have further members that aren't given here. A pair of members is compared in the methods that have both. The methods disagree on it if two put it in opposite orders, each by more than any stated margin, and it's otherwise too close to tell if one is within that margin. Signs are counted likewise. A percentage is null where the mean size is within the margin. Agreement between methods doesn't show that they're right.", "quantities": [{"quantity": "the reaction's enthalpy at 298 K, in kJ/mol", "methods_and_checks": ["Single points, in Gaussian bases, on PBE0-D3(BJ) structures, with shared vibrational and spin–orbit terms. CCSD(T) is in a triple-zeta basis, with MP2's correction to quadruple zeta. A member may never have been made. The check that follows covers only the members that are marked as within it. On 16 measured enthalpies of reductive elimination (of H2, CH4, SiH4 or a halogen, mostly from groups 13 and 14), ωB97M-V is off by a mean of 11 kJ/mol (3.7%), and passes the marks that were set beforehand."], "members": [{"member": "ZnH(NiPr2) (Z = H)", "ωB97M-V": 92.0, "PBE0-D3(BJ)": 100.7, "r²SCAN-D4": 98.6, "ωB97M(2)": 102.3, "CCSD(T)": 113.6}, {"member": "ZnMe(NiPr2) (Z = Me)", "ωB97M-V": 89.1, "PBE0-D3(BJ)": 97.3, "r²SCAN-D4": 93.9, "ωB97M(2)": 98.6, "CCSD(T)": 107.1}, {"member": "ZnCl(NiPr2) (Z = Cl)", "ωB97M-V": 78.4, "PBE0-D3(BJ)": 87.7, "r²SCAN-D4": 82.6, "ωB97M(2)": 88.7, "CCSD(T)": 101.1}, {"member": "Zn(NiPr2)2 (Z = NiPr2, diisopropylamido)", "ωB97M-V": 86.8, "PBE0-D3(BJ)": 93.3, "r²SCAN-D4": 87.3, "ωB97M(2)": 92.4, "CCSD(T)": 99.9}], "agreement": {"margin": 4.0, "all methods": {"on_each_member's_sign": {"agree": 4, "disagree": 0}, "on_each_pair's_order": {"agree": 3, "disagree": 0, "too_close_to_tell": 3}}, "PBE0-D3(BJ) against ωB97M-V": {"on_each_member's_sign": {"agree": 4, "disagree": 0}, "on_each_pair's_order": {"agree": 4, "disagree": 0, "too_close_to_tell": 2}, "mean_difference": 8.18, "mean_absolute_difference_as_percent_of_the_mean_size": 9.4, "mean_absolute_difference_in_changes_between_members_as_percent_of_their_mean_size": 20.6}, "r²SCAN-D4 against ωB97M-V": {"on_each_member's_sign": {"agree": 4, "disagree": 0}, "on_each_pair's_order": {"agree": 4, "disagree": 0, "too_close_to_tell": 2}, "mean_difference": 4.02, "mean_absolute_difference_as_percent_of_the_mean_size": 4.6, "mean_absolute_difference_in_changes_between_members_as_percent_of_their_mean_size": 43.9}, "ωB97M(2) against ωB97M-V": {"on_each_member's_sign": {"agree": 4, "disagree": 0}, "on_each_pair's_order": {"agree": 3, "disagree": 0, "too_close_to_tell": 3}, "mean_difference": 8.93, "mean_absolute_difference_as_percent_of_the_mean_size": 10.3, "mean_absolute_difference_in_changes_between_members_as_percent_of_their_mean_size": 34.6}, "CCSD(T) against ωB97M-V": {"on_each_member's_sign": {"agree": 4, "disagree": 0}, "on_each_pair's_order": {"agree": 3, "disagree": 0, "too_close_to_tell": 3}, "mean_difference": 18.8, "mean_absolute_difference_as_percent_of_the_mean_size": 21.8, "mean_absolute_difference_in_changes_between_members_as_percent_of_their_mean_size": 75.2}}}, {"quantity": "the saddle point's enthalpy over the separate reactants at 298 K, in kJ/mol", "methods_and_checks": ["Single points, in Gaussian bases, on PBE0-D3(BJ) structures, with shared vibrational and spin–orbit terms. CCSD(T) is in a triple-zeta basis, with MP2's correction to quadruple zeta. A member may never have been made. The check that follows covers only the members that are marked as within it. A check on 9 measured activation energies (of β-hydride elimination from alkyls of B, Al and Ga, and of the decay of SiH4, Si2H6 and GeH4) missed its marks, as only 5 gave a saddle in PBE0. With ωB97M-V added for such saddles, 9 of the same cases give one, and ωB97M-V is off by a mean of 10 kJ/mol (6.3%), and most on Si2H6, whose saddle lies under its products. Its changes between like molecules are 83% off, and too few are clear for a verdict."], "members": [{"member": "ZnH(NiPr2) (Z = H)", "ωB97M-V": 159.4, "PBE0-D3(BJ)": 156.7, "r²SCAN-D4": 144.9, "ωB97M(2)": 162.4, "CCSD(T)": 157.5}, {"member": "ZnMe(NiPr2) (Z = Me)", "ωB97M-V": 163.8, "PBE0-D3(BJ)": 160.6, "r²SCAN-D4": 149.0, "ωB97M(2)": 166.3, "CCSD(T)": 160.7}, {"member": "ZnCl(NiPr2) (Z = Cl)", "ωB97M-V": 165.7, "PBE0-D3(BJ)": 163.3, "r²SCAN-D4": 153.6, "ωB97M(2)": 168.7, "CCSD(T)": 163.0}, {"member": "Zn(NiPr2)2 (Z = NiPr2, diisopropylamido)", "ωB97M-V": 168.2, "PBE0-D3(BJ)": 166.2, "r²SCAN-D4": 156.8, "ωB97M(2)": 171.4, "CCSD(T)": 166.9}], "agreement": {"margin": 4.0, "all methods": {"on_each_member's_sign": {"agree": 4, "disagree": 0}, "on_each_pair's_order": {"agree": 3, "disagree": 0, "too_close_to_tell": 3}}, "PBE0-D3(BJ) against ωB97M-V": {"on_each_member's_sign": {"agree": 4, "disagree": 0}, "on_each_pair's_order": {"agree": 3, "disagree": 0, "too_close_to_tell": 3}, "mean_difference": -2.58, "mean_absolute_difference_as_percent_of_the_mean_size": 1.6, "mean_absolute_difference_in_changes_between_members_as_percent_of_their_mean_size": 13.8}, "r²SCAN-D4 against ωB97M-V": {"on_each_member's_sign": {"agree": 4, "disagree": 0}, "on_each_pair's_order": {"agree": 4, "disagree": 0, "too_close_to_tell": 2}, "mean_difference": -13.2, "mean_absolute_difference_as_percent_of_the_mean_size": 8.0, "mean_absolute_difference_in_changes_between_members_as_percent_of_their_mean_size": 44.5}, "ωB97M(2) against ωB97M-V": {"on_each_member's_sign": {"agree": 4, "disagree": 0}, "on_each_pair's_order": {"agree": 3, "disagree": 0, "too_close_to_tell": 3}, "mean_difference": 2.93, "mean_absolute_difference_as_percent_of_the_mean_size": 1.8, "mean_absolute_difference_in_changes_between_members_as_percent_of_their_mean_size": 7.4}, "CCSD(T) against ωB97M-V": {"on_each_member's_sign": {"agree": 4, "disagree": 0}, "on_each_pair's_order": {"agree": 3, "disagree": 0, "too_close_to_tell": 3}, "mean_difference": -2.25, "mean_absolute_difference_as_percent_of_the_mean_size": 1.4, "mean_absolute_difference_in_changes_between_members_as_percent_of_their_mean_size": 21.9}}}]}